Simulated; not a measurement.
{"molecule": "AsH2(NH2)", "what": "The cross section and rate for the ionisation of aminoarsine by electrons, with its polarisability, in the gas", "formula": "H4AsN", "ligands": {"NH2": "amido"}, "about": "Each species is calculated as one molecule in vacuum, in its lowest form found. Molecules are chosen to fill series, and some have never been made.", "series": ["The ions of MH2(NH2), in the gas", "The ions of As(NH2)X2, in the gas", "The ions of AsH2X, in the gas", "The ions of AsHₙ(NH2), in the gas", "The ions of AsH₃₋ₙ(NH2)ₙ, in the gas"], "method": {"structure": "The lowest form found of the neutral, a singlet, from starts that the learned potential OrbMol-v2 proposed. It was relaxed in ωB97X-D3(BJ), in PySCF.", "cross_section": "The binary-encounter-Bethe (BEB) model of Kim and Rudd (Phys. Rev. A 50, 3954), a formula with no fitted constant, on the binding and kinetic energies of Hartree–Fock orbitals from PySCF 2.15.1. Those are in def2-TZVP. The level with the largest share (55%) of the orbital that ωB97X-D3(BJ)'s ion lacks is moved to ωB97M-V's vertical ionisation energy, as is any that lies above that, and the others keep Hartree–Fock's energies, which are often too deep. The rates depend strongly on those levels, so they're rougher than the peak. It's the total over all the ions that a collision gives, but leaves out excitation followed by autoionisation. Orbitals of like energies are listed together. Atoms beyond Ne have that basis uncontracted, and SBKJC core potentials, after Huo and Kim (Chem. Phys. Lett. 319, 576). Ionisation from those cores is left out.", "on_G₀W₀'s_levels": "The same sum, on ωB97X-D3(BJ)'s orbitals in that basis, with their binding energies from PySCF's G₀W₀ (density-fitted, by analytic continuation), and with no level moved. Each estimates a band of the photoelectron spectrum, without spin–orbit coupling, though beyond about 20 eV a real band often breaks up into satellites. Levels that DFT puts deeper than 40 eV only keep DFT's energies, and are marked so. A level's make-up is Löwdin's, in the free atoms' orbitals.", "dipole_and_polarisability": "ωB97M-V without its VV10 term, in PySCF, with all electrons in x2c-TZVPPall and diffuse functions. The polarisability is the electronic part alone, from the dipole in small static fields."}, "checks_against_measurements": ["On 13 measured peak cross sections of main-group molecules (etchants, CO2 and halides of Si, Ga, Ge and Sn), BEB on Hartree–Fock's levels is off by a mean of 1.54 Å² (20.6%), and it misses the limits that were set beforehand (20% in values, 50% in their differences, and 85% of those with the right sign). Its mean signed error is -9.8%, and its largest is 3.71 Å². Its differences between related molecules are 38% off, and 10 of the 11 that are clearly not zero have the right sign. On those 13, BEB on G₀W₀'s levels is off by 22.7%, and misses the limits too. On 7 more (alcohols, oxides of nitrogen and C2H2), which are too few to judge, the two are off by 12.5% and 20.6%, or 16.1% and 19.5% with a rough value for SiMe4.", "The rates, and the cross sections away from the peak, aren't checked.", "On 240 measured photoelectron bands up to 20 eV, of 50 small closed-shell molecules with no metal (matched in order), G₀W₀ is off by a mean of 0.24 eV (1.6%) and at most 1.0 eV, which passes the limit of 3% that was set beforehand. On 58 measured first bands of closed shells, many with heavy atoms, G₀W₀ is off by a mean of 0.15 eV (1.3%) and at most 0.5 eV, which passes the limit of 3% that was set beforehand. Radicals' aren't checked.", "On 16 measured polarisabilities (of hydrides, halides, three metallocenes and OsO4), ωB97M-V is off by a mean of 0.31 Å³ (3.6%), which passes the limit of 6% that was set beforehand, as do its trends. It had no case like this one, so this counts as unchecked."], "vertical_ionisation_energy_eV": {"ωB97M-V": 9.9, "PBE0-D3(BJ)": 9.77, "r²SCAN-D4": 9.68, "B2GP-PLYP-D3(BJ)": 9.92, "CCSD(T)": 9.99}, "Hartree–Fock_orbitals_[binding_eV,kinetic_eV,electrons]": [[10.1, 16.1, 2], [11.0, 37.1, 2, "moved to the ionisation energy"], [13.6, 20.5, 2], [14.9, 29.2, 2], [17.8, 34.3, 2], [22.1, 15.7, 2], [31.0, 46.2, 2], [423.1, 601.9, 2]], "BEB_cross_section_Å²": {"10 eV": 0.012, "12 eV": 0.63, "15 eV": 1.61, "20 eV": 3.33, "30 eV": 5.6, "50 eV": 7.22, "70 eV": 7.4, "100 eV": 7.01, "200 eV": 5.35, "500 eV": 3.04, "1000 eV": 1.82}, "its_peak": {"eV": 65, "Å²": 7.42}, "BEB_rate_coefficient_for_Maxwellian_electrons_m³_per_s": {"kT = 2 eV": {"value": 2.9e-16, "with_the_methods'_highest_and_lowest_ionisation_energies": [2.8e-16, 3e-16]}, "kT = 3 eV": {"value": 2.1e-15, "with_the_methods'_highest_and_lowest_ionisation_energies": [2.1e-15, 2.2e-15]}, "kT = 5 eV": {"value": 1.2e-14, "with_the_methods'_highest_and_lowest_ionisation_energies": [1.2e-14, 1.3e-14]}, "kT = 10 eV": {"value": 5.8e-14, "with_the_methods'_highest_and_lowest_ionisation_energies": [5.8e-14, 5.9e-14]}}, "on_G₀W₀'s_levels": {"G₀W₀_levels_[binding_eV,kinetic_eV,electrons,make-up]": [[10.1, 17.2, 2, "66% As 4p"], [10.1, 39.0, 2, "75% N 2p"], [13.1, 19.8, 2, "41% H 1s, 39% As 4p"], [14.1, 29.3, 2, "45% N 2p, 27% As 4p"], [16.8, 34.7, 2, "63% N 2p, 31% H 1s"], [20.1, 16.6, 2, "52% As 4s, 27% H 1s"], [27.0, 46.0, 2, "58% N 2s, 26% H 1s"], [391.8, 601.4, 2, "100% N 1s", "DFT's"]], "BEB_cross_section_Å²": {"12 eV": 0.572, "15 eV": 1.63, "20 eV": 3.43, "30 eV": 5.86, "50 eV": 7.56, "70 eV": 7.74, "100 eV": 7.32, "200 eV": 5.58, "500 eV": 3.17, "1000 eV": 1.89}, "its_peak": {"eV": 65, "Å²": 7.76}, "BEB_rate_coefficient_for_Maxwellian_electrons_m³_per_s": {"kT = 2 eV": 2.7e-16, "kT = 3 eV": 2.1e-15, "kT = 5 eV": 1.3e-14, "kT = 10 eV": 6e-14}, "agreement": "Its first level, at 10.05 eV, is 2% above ωB97M-V's vertical ionisation energy without its spin–orbit shift. Its peak is 5% above that on Hartree–Fock's levels, and its rate at kT = 3 eV is 1% below theirs."}, "in_ωB97M-V": {"dipole_moment_D": 1.17, "mean_polarisability_Å³": 6.47}, "atoms_in_ωB97X-D3(BJ)_Å": "As 0.000 0.000 0.000; H 0.720 -1.209 0.598; H 1.119 0.936 0.420; N -1.150 0.446 1.379; H -0.833 0.199 2.306; H -2.072 0.062 1.228", "run_times": ["ωB97X-D3(BJ) relaxations of a neutral species, with its vibrations, and its single points in four functionals and with spin–orbit coupling, and its ions at that structure, its Hartree–Fock orbitals and its dipole in small fields, in PySCF (6 atoms): 148 s on 4 vCPUs (AMD EPYC).", "ωB97X-D3(BJ) single points of a neutral and its cation, with the neutral's Hartree–Fock orbitals and G0W0 levels, in PySCF (6 atoms): 25 s on 4 vCPUs (AMD EPYC)."]}